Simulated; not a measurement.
{"material": "amorphous Hf₅₂Ta₂₇Al₂₁ oxide", "family": "amorphous high-κ oxides", "design": {"base": "Hf", "second": "Ta", "second_percent": 27, "third": "Al", "third_percent": 21, "fourth": null, "fourth_percent": 0, "nitrogen": 0}, "nominal_atomic_percent": {"Al": 6.93, "Hf": 17.16, "O": 67.0, "Ta": 8.91}, "method": "One cell of this glass, which learned potentials quenched from the melt and DFT then relaxed. One cell's values scatter about the glass's. Springs kept the hot anions from pairing. So fast a quench leaves more disorder than a real glass has, and the composition may really crystallise or unmix. VASP then calculated the cells in r²SCAN+rVV10 at one k-point, without spin. A cell counts as relaxed if no force is over 0.15 eV/Å. A learned potential proposes how the ions follow a strain or a field, and directions in which it slides are pinned. That can leave one cell's modulus a fifth too high. The moduli are Voigt's averages, an upper bound. Neighbours are counted within 1.32 times the cation's usual distance to its three nearest anions, and their means are over the cations. The mean bond length averages each kind of bond's median. The formation energy is from the elements' crystals and molecules, whose runs had their own cutoff and k-meshes, with no correction. The electrons' responses are plain r²SCAN's. The spectrum is of independent electrons on a finer mesh, with the empty bands raised by HSE06's shift. Tauc's line is fitted where α is 30,000 to 200,000 per cm, and no gap is given where it ends well below the cells' lowest transitions. The index is at 633 nm, from ε∞ in a finite field, with that spectrum's dispersion.", "check_against_measurements": {"summary": "Against measurements on dense films and bulk glasses of oxides and oxynitrides, this method's mean error, and its root-mean-square error in a change, were: density 1% low and 5% (45 cases); Young's modulus 18% low and 21% (29 cases); index 1% high and 3% (34 cases); dielectric constant κ 3% low and 37% (76 cases); Tauc gap 13% low and 23% (31 cases, and 1 with no value). Over amorphous materials of all sorts, they were 1% high and 2% for 50 bond lengths, and 1% high and 13% for 53 coordination numbers. No formation energy or thermal conductivity was compared.", "properties": {"density": {"bar": "met", "least_change_taken_as_resolved": "12%"}, "Young's modulus": {"bar": "missed, with an error in a change of 21% (23% among films), against a bar of 11% and 64% for predicting no change", "least_change_taken_as_resolved": "26%"}, "refractive index": {"bar": "missed, with an error in a change of 4.1% among films, against a bar of 3.5% and 19% for predicting no change", "least_change_taken_as_resolved": "7%"}, "dielectric constant κ": {"bar": "missed, with an error in a change of 37% (45% among films), against a bar of 15% and 90% for predicting no change", "least_change_taken_as_resolved": "57%"}, "Tauc gap": {"bar": "missed, with an error in a change of 23%, against a bar of 9% and 39% for predicting no change", "least_change_taken_as_resolved": "26%"}, "mean bond length": {"bar": "missed, with an error in a change of 2.7% among films, against a bar of 2% and 22% for predicting no change", "least_change_taken_as_resolved": "4%"}, "mean coordination number": {"bar": "missed, with an error in a change of 13% (15% among films), against a bar of 10% and 69% for predicting no change", "least_change_taken_as_resolved": "17%"}}}, "atoms_in_the_cell": {"Al": 7, "Hf": 18, "O": 69, "Ta": 9}, "density_g_per_cm3": 7.845, "youngs_modulus_gpa": 113.684, "mean_coordination": 5.794, "mean_bond_length_angstrom": 2.017, "formation_energy_ev_per_atom": -3.426, "static_dielectric_constant": 15.614, "refractive_index": 2.02, "tauc_gap_ev": 5.055, "bulk_modulus_gpa": 84.623, "shear_modulus_gpa": 44.544, "electronic_dielectric_constant": 3.956, "hse06_gap_between_levels_at_gamma_ev": 4.875, "failures": [], "structure_from_the_learned_potential": {"cubic_cell_side_angstrom": 10.987, "positions_angstrom": {"Al": [[9.94, 4.678, 3.435], [0.342, 0.567, 7.924], [4.001, 2.899, 2.34], [8.588, 2.035, 7.829], [1.503, 3.398, 7.655], [1.219, 4.192, 1.548], [8.099, 4.015, 5.426]], "Hf": [[1.941, 1.484, 10.608], [5.413, 6.4, 4.795], [6.77, 4.416, 1.652], [7.593, 1.847, 3.131], [6.617, 9.68, 4.658], [9.331, 1.693, 0.216], [7.729, 7.271, 2.617], [6.456, 5.109, 7.758], [0.008, 7.798, 3.807], [2.648, 0.921, 5.248], [3.142, 8.625, 3.803], [10.023, 6.353, 0.56], [9.325, 4.777, 9.0], [3.228, 6.333, 8.04], [9.905, 9.054, 9.845], [2.106, 7.544, 0.706], [2.486, 4.823, 4.638], [10.838, 5.724, 6.258]], "O": [[10.968, 9.849, 6.542], [8.969, 8.945, 8.055], [8.479, 9.809, 5.516], [1.883, 7.921, 7.956], [4.557, 1.202, 6.294], [6.78, 9.109, 10.138], [1.002, 5.934, 1.253], [7.148, 2.525, 5.167], [10.752, 3.693, 2.314], [6.996, 1.368, 8.248], [1.531, 8.14, 2.57], [9.792, 4.391, 5.189], [8.233, 3.663, 7.231], [6.405, 9.278, 6.683], [10.251, 9.604, 3.661], [9.253, 2.476, 9.398], [2.63, 4.388, 8.568], [8.838, 10.747, 10.503], [2.094, 3.509, 0.126], [4.926, 10.661, 8.558], [9.069, 6.164, 7.306], [2.585, 3.991, 2.719], [3.74, 8.623, 1.526], [0.21, 10.375, 9.201], [2.669, 10.569, 10.901], [0.394, 8.153, 0.002], [4.805, 4.063, 0.882], [1.179, 1.989, 8.742], [0.254, 1.427, 0.545], [4.515, 4.414, 4.84], [5.759, 3.005, 2.972], [3.455, 1.564, 1.277], [6.876, 5.241, 5.698], [2.099, 2.953, 5.998], [8.291, 0.446, 1.762], [0.623, 5.658, 4.221], [9.651, 6.515, 2.856], [4.131, 2.361, 9.527], [4.913, 5.228, 9.103], [1.544, 8.179, 5.122], [7.417, 4.749, 9.434], [3.786, 2.069, 4.021], [5.069, 8.41, 4.332], [3.427, 6.521, 4.055], [1.978, 0.214, 7.179], [7.84, 2.795, 1.147], [8.766, 8.417, 0.896], [9.879, 1.123, 6.996], [4.337, 7.956, 8.843], [6.867, 7.215, 7.873], [8.158, 4.086, 3.377], [10.156, 4.555, 10.797], [9.625, 6.849, 9.692], [4.67, 6.298, 6.704], [5.702, 10.774, 0.888], [10.011, 7.506, 5.599], [6.148, 6.041, 2.853], [7.008, 9.145, 2.566], [6.304, 0.495, 3.942], [10.979, 4.339, 7.75], [3.002, 6.137, 10.487], [3.25, 10.599, 3.147], [1.926, 5.679, 6.464], [9.223, 1.357, 4.162], [7.98, 5.897, 1.069], [7.422, 7.57, 4.702], [5.411, 3.31, 7.114], [0.834, 0.587, 4.662], [3.215, 9.861, 5.559]], "Ta": [[5.834, 8.9, 8.513], [3.88, 10.591, 1.345], [3.723, 4.341, 10.263], [8.331, 7.932, 6.673], [10.052, 10.935, 5.026], [5.17, 1.502, 8.147], [7.493, 9.946, 0.802], [1.735, 9.289, 6.71], [5.266, 2.709, 5.183]]}}, "structure_relaxed_by_dft": {"cubic_cell_side_angstrom": 10.91, "positions_angstrom": {"Al": [[9.898, 4.635, 3.425], [0.336, 0.535, 7.797], [3.977, 2.893, 2.29], [8.513, 2.007, 7.782], [1.468, 3.348, 7.557], [1.183, 4.141, 1.495], [8.05, 4.006, 5.404]], "Hf": [[1.938, 1.372, 10.466], [5.362, 6.354, 4.765], [6.699, 4.441, 1.577], [7.559, 1.904, 3.099], [6.548, 9.665, 4.632], [9.331, 1.78, 0.264], [7.665, 7.254, 2.606], [6.41, 5.066, 7.731], [10.894, 7.759, 3.767], [2.682, 0.81, 5.111], [3.119, 8.509, 3.795], [9.961, 6.341, 0.557], [9.262, 4.731, 8.956], [3.187, 6.27, 7.999], [9.867, 9.028, 9.774], [2.121, 7.517, 0.691], [2.446, 4.705, 4.605], [10.762, 5.71, 6.225]], "O": [[10.883, 9.844, 6.523], [8.909, 8.914, 8.01], [8.394, 9.791, 5.491], [1.818, 7.829, 7.947], [4.543, 1.143, 6.203], [6.752, 9.086, 10.082], [1.0, 5.9, 1.254], [7.129, 2.516, 5.143], [10.663, 3.598, 2.294], [6.94, 1.314, 8.201], [1.505, 8.124, 2.539], [9.738, 4.344, 5.178], [8.148, 3.645, 7.214], [6.36, 9.167, 6.647], [10.081, 9.528, 3.587], [9.214, 2.458, 9.327], [2.606, 4.318, 8.461], [8.832, 10.734, 10.43], [2.026, 3.433, 0.078], [4.834, 10.541, 8.453], [8.955, 6.104, 7.26], [2.563, 3.978, 2.65], [3.765, 8.539, 1.591], [0.306, 10.311, 9.134], [2.684, 10.394, 10.847], [0.402, 8.115, 0.015], [4.752, 4.004, 0.855], [1.15, 1.953, 8.637], [0.305, 1.354, 0.556], [4.476, 4.386, 4.827], [5.719, 3.033, 2.948], [3.424, 1.53, 1.259], [6.824, 5.216, 5.668], [2.057, 2.938, 5.896], [8.306, 0.512, 1.764], [0.597, 5.605, 4.177], [9.569, 6.461, 2.835], [4.042, 2.285, 9.463], [4.859, 5.167, 9.035], [1.487, 8.128, 5.101], [7.347, 4.691, 9.436], [3.735, 2.088, 3.952], [5.062, 8.352, 4.273], [3.382, 6.464, 4.044], [2.003, 0.231, 7.071], [7.775, 2.823, 1.135], [8.74, 8.395, 0.885], [9.796, 1.142, 6.903], [4.276, 7.866, 8.888], [6.815, 7.153, 7.887], [8.103, 4.089, 3.354], [10.065, 4.493, 10.782], [9.608, 6.798, 9.599], [4.64, 6.296, 6.674], [5.701, 10.752, 0.923], [9.93, 7.488, 5.583], [6.088, 6.014, 2.821], [7.018, 9.159, 2.584], [6.205, 0.577, 3.935], [10.897, 4.317, 7.706], [2.931, 6.055, 10.394], [3.25, 10.538, 3.206], [1.915, 5.639, 6.399], [9.196, 1.416, 4.122], [7.91, 5.924, 1.032], [7.384, 7.532, 4.676], [5.349, 3.255, 7.061], [0.85, 0.512, 4.568], [3.251, 9.696, 5.571]], "Ta": [[5.772, 8.802, 8.494], [3.883, 10.514, 1.383], [3.647, 4.253, 10.167], [8.243, 7.891, 6.633], [9.972, 10.877, 4.962], [5.111, 1.461, 8.069], [7.498, 9.944, 0.805], [1.728, 9.21, 6.696], [5.244, 2.667, 5.11]]}}, "run_times": ["melt and quench on the learned potential PET-MAD-S 1.6 (with VASP's single points, to correct its pressure), 6 runs (100 to 103 atoms): 6,365 to 7,003 s each on 4 vCPUs (AMD EPYC).", "r²SCAN+rVV10 relaxation in VASP, 6 runs (100 to 103 atoms): 386 to 1,543 s each on 16 vCPUs (AMD EPYC, Intel Xeon).", "r²SCAN response to a field in VASP, 4 runs (100 to 103 atoms): 962 to 2,536 s each on 16 vCPUs (AMD EPYC, Intel Xeon).", "r²SCAN+rVV10 force constants in VASP, 4 runs (100 to 103 atoms): 822 to 907 s each on 16 vCPUs (AMD EPYC).", "r²SCAN+rVV10 elastic constants in VASP, 6 runs (100 to 103 atoms): 959 to 1,941 s each on 16 vCPUs (AMD EPYC, Intel Xeon).", "HSE06 levels in VASP, 4 runs (100 to 103 atoms): 135 to 316 s each on 16 vCPUs (AMD EPYC, Intel Xeon).", "r²SCAN optical spectrum in VASP, 4 runs (100 to 103 atoms): 510 to 762 s each on 16 vCPUs (AMD EPYC, Intel Xeon)."]}